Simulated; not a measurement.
{"formula": "CoAsS", "space_group": "Pmn2_1", "property": "phonon spectrum", "method": {"name": "harmonic phonons by finite displacements in r²SCAN", "program": "The DFT code for the forces and phonopy 4.13 for the interpolation, with our own scripts for the force constants and sums", "known_error": "In our tests on crystals that r²SCAN makes metals without moments, the entropy at 298 K was typically 2% from the measured one and at worst 13% too low (13 crystals), the highest optical frequency at Γ, without any longitudinal shift, typically 4% and at worst 14% (14), and the zone's boundary wasn't tested."}, "notes": ["The force constants are from frozen waves at 8 distinct wavevectors, on a superlattice that is at least 6 Å across.", "On a superlattice under 10 Å across the displacements may be off by 5% or more, since it has few of the long waves on which they rest.", "The sums over the modes are given whether or not the crystal survives to each temperature, and leave out anharmonicity and thermal expansion.", "The k-points can move a metal's low modes far: in our tests a denser mesh raised one by half in one metal, and made a large imaginary one real in another.", "An instability that the Fermi surface causes between the calculated wavevectors could be missed, as could a weak one to a uniform strain.", "The Debye temperature is that of a Debye spectrum with the same mean frequency, and can lie far from the usual one, which rests on the sound waves.", "The dispersion's lines are in the reciprocal axes of the conventional cell, and run from Γ up to the wave that doubles the primitive cell. A point with * is interpolated, which is least sure for the lowest branches, and can make a real mode imaginary. On a superlattice under 10 Å across, a low mode with * can be off by half or more, as one was in our test of HfVGe. Without the LO–TO splitting, its longitudinal modes may be too low at ζ = 0, and any interpolated point is less sure.", "Wavevectors q are in the reciprocal axes of the conventional cell."], "caution": "Some of these results are doubtful; see the notes after them.", "values": {"has_imaginary_modes": false, "highest_frequency_cm-1": 396, "optical_frequencies_at_gamma_cm-1": [162, 181, 236, 243, 252, 270, 279, 286, 308, 316, 341, 351, 375, 381, 390], "frequencies_at_zone_boundary_cm-1": {"q = (0, 0, 1/2)": [106, 106, 123, 123, 192, 192, 253, 253, 269, 269, 316, 316, 328, 328, 360, 360, 387, 387], "q = (0, 1/2, 0)": [114, 132, 144, 168, 193, 200, 219, 225, 248, 257, 324, 324, 333, 347, 349, 368, 389, 396], "q = (0, 1/2, 1/2)": [130, 130, 168, 168, 177, 177, 233, 233, 271, 271, 301, 301, 345, 345, 363, 363, 393, 393], "q = (1/2, 1/2, 0)": [144, 144, 174, 174, 222, 222, 262, 262, 273, 273, 303, 303, 338, 338, 352, 352, 368, 368], "q = (1/2, 0, 0)": [161, 161, 184, 184, 214, 214, 267, 267, 275, 275, 293, 293, 341, 341, 350, 350, 373, 373], "q = (1/2, 0, 1/2)": [164, 164, 190, 190, 228, 228, 260, 260, 274, 274, 290, 290, 340, 340, 357, 357, 372, 372], "q = (1/2, 1/2, 1/2)": [173, 173, 190, 190, 193, 193, 260, 260, 282, 282, 293, 293, 333, 333, 353, 353, 377, 377]}, "dispersion_cm-1": {"(ζ, 0, 0)": {"ζ = 0": [0, 0, 0, 162, 181, 236, 243, 252, 270, 279, 286, 308, 316, 341, 351, 375, 381, 390], "ζ = 1/8*": [44, 53, 74, 174, 184, 232, 249, 256, 272, 280, 284, 310, 314, 339, 351, 374, 378, 389], "ζ = 1/4*": [88, 103, 139, 189, 197, 222, 260, 262, 275, 280, 281, 308, 317, 338, 351, 370, 372, 383], "ζ = 3/8*": [129, 145, 186, 194, 198, 218, 266, 267, 276, 277, 283, 302, 330, 340, 349, 360, 371, 377], "ζ = 1/2": [161, 161, 184, 184, 214, 214, 267, 267, 275, 275, 293, 293, 341, 341, 350, 350, 373, 373]}, "(0, ζ, 0)": {"ζ = 0": [0, 0, 0, 162, 181, 236, 243, 252, 270, 279, 286, 308, 316, 341, 351, 375, 381, 390], "ζ = 1/8*": [38, 42, 61, 160, 183, 231, 237, 255, 257, 279, 296, 311, 318, 342, 351, 374, 382, 392], "ζ = 1/4*": [73, 81, 116, 156, 187, 217, 229, 241, 257, 273, 308, 319, 322, 344, 351, 373, 383, 394], "ζ = 3/8*": [101, 114, 149, 159, 191, 200, 221, 229, 257, 260, 318, 326, 328, 347, 349, 370, 387, 396], "ζ = 1/2": [114, 132, 144, 168, 193, 200, 219, 225, 248, 257, 324, 324, 333, 347, 349, 368, 389, 396]}, "(0, 0, ζ)": {"ζ = 0": [0, 0, 0, 162, 181, 236, 243, 252, 270, 279, 286, 308, 316, 341, 351, 375, 381, 390], "ζ = 1/8*": [28, 34, 56, 157, 178, 234, 244, 254, 266, 280, 292, 309, 316, 343, 349, 376, 378, 391], "ζ = 1/4*": [55, 67, 107, 145, 168, 226, 246, 255, 263, 281, 302, 313, 316, 344, 349, 372, 378, 392], "ζ = 3/8*": [81, 97, 127, 137, 166, 213, 250, 255, 264, 276, 311, 317, 320, 337, 355, 366, 382, 391], "ζ = 1/2": [106, 106, 123, 123, 192, 192, 253, 253, 269, 269, 316, 316, 328, 328, 360, 360, 387, 387]}}, "density_of_states": {"bin_width_cm-1": 20, "percent_of_modes": [0, 0, 0, 1, 1, 2, 3, 6, 6, 9, 5, 4, 8, 9, 8, 6, 6, 12, 9, 5]}, "mean_frequency_cm-1": 267, "mean_frequency_by_element_cm-1": {"Co": 264, "As": 214, "S": 322}, "debye_temperature_of_the_mean_frequency_K": 511, "widest_gap_cm-1": 0, "zero_point_energy_meV_per_atom": 49.6, "vibrational_free_energy_meV_per_atom": {"50 K": 49, "100 K": 48, "200 K": 39, "298 K": 20, "600 K": -76, "1000 K": -262}, "vibrational_entropy_J_per_K_mol_atoms": {"50 K": 0.7, "100 K": 4.2, "200 K": 13.9, "298 K": 22.0, "600 K": 38.1, "1000 K": 50.5}, "isochoric_heat_capacity_J_per_K_mol_atoms": {"50 K": 2.1, "100 K": 9.2, "200 K": 18.3, "298 K": 21.6, "600 K": 24.0, "1000 K": 24.6}, "isochoric_specific_heat_at_298_K_J_per_g_K": 0.39, "mean_on_site_force_constant_N_per_m": {"Co": 261, "As": 223, "S": 205}, "rms_displacement_along_one_axis_at_298_K_Å": {"Co": 0.055, "As": 0.058, "S": 0.06}, "rms_displacement_along_one_axis_at_0_K_Å": {"Co": 0.035, "As": 0.035, "S": 0.042}, "rms_displacement_by_axis_at_298_K_Å": {"Co": {"a": 0.057, "b": 0.054, "c": 0.053}, "As": {"a": 0.06, "b": 0.057, "c": 0.057}, "S": {"a": 0.062, "b": 0.059, "c": 0.058}}}, "measured": ["Measured on CoAsS (cobaltite, Pca21): heat capacity 68.7 J/(mol K), or 22.9 J/(K·mol of atoms).", "Measured on CoAsS (cobaltite, Pca21): heat capacity 67.2 J/(mol K), or 22.4 J/(K·mol of atoms) (288 to 372 K).", "Measured on CoAsS (Pca21): heat capacity 68.7 J/(mol K) (283 to 373 K, mean over range)."], "structure": {"cell": {"a": 3.467, "b": 4.585, "c": 5.546}, "sites": [["Co", "2a", 0, 0.2388, 0], ["As", "2a", 0, 0.4585, 0.3758], ["S", "2a", 0, 0.0512, 0.6258]], "relaxed_in": "r²SCAN", "starting_structure": "a measured one from the Crystallography Open Database"}, "ground_state": {"method": "r²SCAN", "program": "dft", "energy_above_hull_meV_per_atom": 0, "magnetic_order": "none"}, "notes_on_the_results": {"notes": ["With so small a gap the electrons are smeared by 0.15 eV, as a metal's are, which can put some of them across it.", "The band gap in r²SCAN is too small for Born charges, so the LO–TO splitting is left out near Γ, and the top of each band of modes may be too low. So may the highest frequency, and any gap between the bands may be too wide or not be real.", "The zone's boundary is listed only where a wave doubles the cell. The softest mode there has 51% of its kinetic energy on As, 36% on Co and 13% on S, and moves the atoms mostly along a.", "The spectrum has no gap wider than 6 cm⁻¹.", "It's calculated as a metal, without LO–TO splitting, so if the real crystal has a gap, the top of each band of modes may be too low.", "The remaining notes are on the crystal's structure and ground state.", "The crystal's relaxation began in space group P2_1 with 6 atoms in the primitive cell, and ended within 0.03 Å of the higher symmetry of space group Pmn2_1.", "In r²SCAN, a gap as narrow as this crystal's is often half the real one, or less."]}, "run_times": {"this_property": ["r²SCAN single point (6 atoms, 960 k-points): 27 s on 4 vCPUs (AMD EPYC).", "r²SCAN single point, 53 runs: from 14 s (6 atoms, 960 k-points) to 53 s (12 atoms, 480 k-points) on 16 vCPUs (AMD EPYC), summing to 26 min.", "phonopy, phonon spectrum and thermal properties from given force constants (6 atoms): 1 s on 4 vCPUs (AMD EPYC).", "phonopy, phonon density of states from given force constants (6 atoms): 1 s on 4 vCPUs (AMD EPYC).", "phonopy, phonon dispersion from given force constants (6 atoms): 1 s on 4 vCPUs (AMD EPYC).", "Together these used 6.9 vCPU-hours."]}}